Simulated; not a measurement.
{"property": "binding of a point defect to a dislocation", "host": "AlN", "host_structure": "wurtzite", "dislocation": "perfect basal screw dislocation", "burgers_vector": "1/3⟨11-20⟩, 3.11 Å long", "line": "⟨11-20⟩", "form": "shuffle set, in the middle of a six-membered ring (rings as seen along the line)", "defect": "B in place of Al", "series": ["Substitutes for Al, and its vacancy, at the perfect basal screw dislocation (shuffle set) in AlN, by defect", "B in place of Al at the dislocations of AlN, by dislocation"], "definition": "The defect's energy in the perfect crystal less that at its best place found at the core, each over the same cell without it, so that a positive value means attraction. The defect is defined by the atoms added and removed, and may take any shape. The main value has the Fermi level at the middle of each method's own gap, and on each side the charge that HSE06 makes stable there, among those found. The cores' own bands keep their filling.", "cell": "A periodic cell of 576 atoms, 12.4 Å long along the line, has two straight dislocations of opposite sign. Each lies 15 Å from the nearest other, and the cell was strained to cancel its mean stress, except along the line. They were begun undissociated, and the cell is too small for widely split partials. One dislocation takes the defect.", "method": "Plane-wave PAW DFT in our DFT code, at 0 K, with no vibrations or spin–orbit coupling. Every run has a cutoff of 330 eV (the middle of its fade, and below the program's default for many elements) and Gaussian smearing of 0.01 eV. r²SCAN relaxed the structures, at its own lattice. The values in HSE06 and a dielectric-dependent r²SCAN hybrid (23.6% exact exchange, which is 1/ε∞ in r²SCAN) are single points on those. Each supercell's energy follows our DFT code's search for lower electronic states, magnetic ones included. The reference is a perfect supercell of 576 atoms with the same length along the line. Forces are under 0.02 eV/Å, at the k-point (¼, ¼, ¼). Charged cells have Kumagai and Oba's correction, with r²SCAN's static permittivity (a mean of 8.2), and the two cells are aligned by the potential at the atoms farthest from the cores. A charge counts only where our own test finds its carriers bound to the defect, and not spread through the cell or along a core. A carrier that only a hybrid's own relaxation would trap is missed.", "search": "At the core the learned potential PET-MAD made 57 relaxations, from unlike sites and from random leaps. At each charge of the main search another learned potential relaxed 34 starts. DFT relaxed 16 structures: the lowest of those and some sites picked for their strain or bonding, and at other charges its own lowest. The perfect crystal was searched likewise, with 15 in DFT.", "known_errors": "This kind of calculation missed its small check against measurements. In Si, r²SCAN binds neutral O 44% and neutral B 90% more strongly than measured, and neutral Au 53% more weakly, though measurements average over sites. A weaker check of sites, mostly against images of nitride alloys, passed with 9 of 10: in eight cases in GaN, AlN and diamond (four from one experiment) r²SCAN puts the solute on the observed side of the core, as its size alone would, and in GaN it picks the dislocation that gathers more Al, but not the one that gathers more Mg. Binding energies in other hosts, and the charge levels, are unchecked. In 15 repeats, a cell with 1.8 times the atoms changed r²SCAN's binding by 0.025 eV (3%) on average, and by up to 0.08 eV (20%) for a charged dopant in GaAs. In 5, a longer line changed it by 0.016 eV (1%) on average. In 29 random cases, two searches from different seeds, one twice as wide and neither with exchanges of atoms, gave main values within 0.05 eV in 25. For a vacancy and an interstitial in SiC they differed by 0.6 and 0.7 eV (19 and 66%). In 6 cases the energy at some charge differed by over 0.1 eV, so the other charges and the levels are less sure. On 67 bindings in 14 semiconductors, r²SCAN in VASP differed by 0.024 eV (2%) on average, and at most by 0.18 eV (43%), for Cu in InP. That leaves out five in which VASP ended in another spin state, and those in which it gave no value. In 58 tests of r²SCAN, PBEsol and RPBE on small cells, these settings gave forces within 0.5% of those at 600 eV with the default cores.", "charge": {"at_the_core": 0, "in_the_perfect_crystal": 0}, "binding_energy_eV": {"r²SCAN": 1.47, "HSE06": 1.42, "dielectric-dependent r²SCAN hybrid": 1.64}, "agreement": "All find attraction. They span 0.22 eV, or 15% of their mean size.", "by_charge": {"+2": {"r²SCAN at the core": "not calculated", "r²SCAN in the perfect crystal": "leaves holes in a band"}, "+1": {"r²SCAN at the core": "3 N at 1.46–1.53 Å, 1.0 μB", "r²SCAN in the perfect crystal": "3 N at 1.53 Å, 1.0 μB", "binding_eV": {"r²SCAN": 2.26, "HSE06": 2.24}}, "0": {"r²SCAN at the core": "3 N at 1.47–1.53 Å, 0.0 μB", "r²SCAN in the perfect crystal": "4 N at 1.66–1.68 Å, 0.0 μB", "binding_eV": {"r²SCAN": 1.47, "HSE06": 1.42}}, "−1": {"r²SCAN at the core": "3 N at 1.49–1.63 Å, 1.0 μB", "r²SCAN in the perfect crystal": "3 N at 1.60 Å, 1.0 μB, and metastable, as freeing carriers to a band gains 0.44 eV"}, "−2": {"r²SCAN at the core": "2 N at 1.41–1.55 Å, 0.0 μB", "r²SCAN in the perfect crystal": "3 N at 1.66–1.69 Å, 0.0 μB, and metastable, as freeing carriers to a band gains 0.55 eV"}}, "charge_levels": {"about": "Transitions between the charges that count, in eV above the perfect crystal's valence edge, so with no shallow, hydrogen-like ones. HSE06 has only the charges that r²SCAN makes stable, or nearly so, in or near its gap, at the core or in the crystal. The core's are given only within the window in which the clean core stays neutral, as judged by the clean array's bands and by opening a bond to trap two carriers, with like trials of one. Here it's narrowed by a deeper trap, which separate runs found by relaxing a guest's charged form without the guest.", "r²SCAN": {"crystal's_gap": 4.91, "in_the_perfect_crystal": {"+1/0": 0.06}, "window": [0.28, 4.6], "at_the_core": {"+1/0": 0.85, "0/−2": 4.06}, "binding_eV_with_the_Fermi_level_at_the_window's_ends": [2.04, 2.56]}, "HSE06": {"crystal's_gap": 5.59, "in_the_perfect_crystal": {"+1/0": 0.53}, "window": [0.27, 5.17], "at_the_core": {"+1/0": 1.35, "0/−2": 4.66}, "binding_eV_with_the_Fermi_level_at_the_window's_ends": [2.24, 2.44]}}, "by_place": {"about": "r²SCAN's binding at each unlike place that it relaxed, with the charge 0 there and in the perfect crystal.", "columns": ["x from the core's middle (Å)", "y", "the clean site's volume (% over the crystal's)", "nearest atoms", "binding (eV)"], "rows": [[-2.0, -0.6, 0.8, "3 N at 1.47–1.53 Å", 1.47], [-0.5, 1.9, 2.7, "3 N at 1.46–1.53 Å", 1.23], [-3.4, 1.8, 0.2, "3 N at 1.52–1.55 Å", 0.3], [7.3, 6.7, 0.0, "4 N at 1.65–1.69 Å", 0.01, "between the dislocations"], [1.1, -1.4, 3.4, "3 N at 1.49–1.61 Å", -0.11], [1.9, 1.7, -0.3, "4 N at 1.65–1.72 Å", -0.18]]}, "structures_in_r²SCAN": {"about": "Of the main states. Atoms are given in Å from the guest, with z along the line, and at the core y normal to (0001). The crystal's nearest neighbours are 1.89 Å apart. A Löwdin charge depends on its basis, and suits only a comparison of the two places.", "clean_core": {"period_ang": 3.11, "in_6.21_ang_of_line": {"rings_of_3_4_5_or_7_atoms": {}, "atoms_without_their_four_usual_neighbours": {}}, "shortest_and_longest_bonds_ang": {"Al–N": [1.84, 2.08]}, "least_and_greatest_bond_angle_deg": [91, 133]}, "at_the_core": {"ang_from_the_core's_middle": 2.1, "clean_site's_Voronoi_volume_percent_over_the_crystal's": 0.8, "clean_site's_neighbours": {"N": 4}, "electron's_potential_energy_at_the_clean_site_over_the_far_atoms'_eV": -0.37, "nearest_atoms": "3 N at 1.47–1.53 Å", "ang_off_its_site": 0.7, "host_atoms_that_moved_over_0.3_bonds": 0, "Lowdin_charge_e": 0.41, "moment_added_to_the_cell_muB": 0.0, "atoms": ["B 0.00 0.00 0.00", "N 1.09 -0.71 -0.68", "N 0.13 1.51 -0.09", "N -1.31 -0.68 0.41", "Al 0.23 -0.16 -2.59", "Al -2.42 -0.17 -1.14", "Al -1.58 2.30 0.11", "Al 1.17 2.13 1.38", "Al 2.89 -0.24 0.19", "Al 1.20 -2.65 -0.52", "N 1.51 -0.88 2.49", "Al -2.30 -0.16 1.98", "Al -1.40 -2.66 0.73", "N -1.51 -0.80 -2.62", "Al 1.25 2.27 -1.78", "N -2.45 1.71 -1.42"]}, "in_the_perfect_crystal": {"nearest_atoms": "4 N at 1.66–1.68 Å", "ang_off_its_site": 0.04, "host_atoms_that_moved_over_0.3_bonds": 0, "Lowdin_charge_e": 0.41, "moment_added_to_the_cell_muB": 0.0, "relaxation_volume_from_the_cell's_pressure_ang3": -10.1, "atoms": ["B 0.00 0.00 0.00", "N 0.00 1.66 0.00", "N 1.58 -0.55 0.00", "N -0.79 -0.55 -1.38", "N -0.79 -0.55 1.38", "Al 1.77 2.40 0.00", "Al -0.89 2.39 -1.53", "Al -0.89 2.39 1.53", "Al 1.74 -2.48 0.00", "Al -0.87 -2.48 -1.51", "Al -0.87 -2.48 1.51", "Al 2.63 -0.03 1.54", "Al 2.63 -0.03 -1.54", "Al -2.65 -0.03 1.51", "Al -2.65 -0.03 -1.51", "Al 0.01 -0.03 3.05", "Al 0.01 -0.03 -3.05", "N 0.00 -3.15 0.00"]}}, "run_times": ["r²SCAN relaxation of the host alone in the dipole's cell, with a search for lower electronic states, in our DFT code (576 atoms): 324 s on 16 vCPUs (AMD EPYC).", "a search of a defect's sites and shapes, with the learned potential PET-MAD, 2 runs (576 atoms): 188 to 271 s each on 16 vCPUs (Intel Xeon).", "r²SCAN relaxation of the defect in the dipole's cell, with a search for lower electronic states, in our DFT code, 16 runs (576 atoms): 19 to 52 s each on one H100.", "relaxations with a learned potential, and not DFT, 10 runs (576 atoms): 3 to 13 s each on one shared H100.", "r²SCAN relaxation of the host after the guest has left, in the dipole's cell, with a search for lower electronic states, in our DFT code, 5 runs (576 atoms): 19 to 23 s each on one H100.", "HSE06 single point of the defect in the dipole's cell, with a search for lower electronic states, in our DFT code, 3 runs (576 atoms): 30 to 34 s each on one H100.", "HSE06 single point of the host alone in the dipole's cell, with a search for lower electronic states, in our DFT code (576 atoms): 27 s on one H200.", "r²SCAN relaxation of carriers that the clean core traps, in the dipole's cell, with a search for lower electronic states, in our DFT code, 4 runs (576 atoms): 396 to 1,771 s each on 16 vCPUs (AMD EPYC, Intel Xeon).", "HSE06 single point of carriers that the clean core traps, in the dipole's cell, with a search for lower electronic states, in our DFT code (576 atoms): 1,418 s on 32 vCPUs (AMD EPYC).", "dielectric-dependent r²SCAN hybrid single point of the defect in the dipole's cell, with a search for lower electronic states, in our DFT code (576 atoms): 41 s on one H100.", "dielectric-dependent r²SCAN hybrid single point of the host alone in the dipole's cell, with a search for lower electronic states, in our DFT code (576 atoms): 50 s on one H200.", "r²SCAN relaxation of the host alone in the perfect supercell, with a search for lower electronic states, in our DFT code (576 atoms): 280 s on 16 vCPUs (AMD EPYC).", "r²SCAN relaxation of the defect in the perfect supercell, with a search for lower electronic states, in our DFT code, 15 runs (576 atoms): 18 to 76 s each on one H100.", "HSE06 single point of the defect in the perfect supercell, with a search for lower electronic states, in our DFT code, 3 runs (576 atoms): 30 to 33 s each on one H100.", "HSE06 single point of the host alone in the perfect supercell, with a search for lower electronic states, in our DFT code (576 atoms): 33 s on one H100.", "dielectric-dependent r²SCAN hybrid single point of the defect in the perfect supercell, with a search for lower electronic states, in our DFT code (576 atoms): 40 s on one H100.", "dielectric-dependent r²SCAN hybrid single point of the host alone in the perfect supercell, with a search for lower electronic states, in our DFT code (576 atoms): 37 s on one H200."]}